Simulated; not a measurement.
{"formula": "Pb2MnO4", "space_group": "P-42_1c", "property": "relaxed structure and ground state", "method": {"name": "PBEsol", "program": "VASP 6.6.1", "in_general": "The crystal is relaxed with density functional theory in VASP, a plane-wave PAW code, using PBEsol, a GGA functional, with spin. DFT starts from a learned potential's guess (PET-MAD or PET-OMat) where that lies near the starting structure, and from the starting structure too where the guess goes far. A few collinear magnetic orders are tried wherever a moment survives, and the relaxation keeps the starting symmetry unless such an order lowers it. All this is at 0 K, for perfectly ordered crystals, without zero-point energy, spin–orbit coupling, a Hubbard U or long-range dispersion forces. VASP gives the energies, forces and stresses, and our own optimiser moves the atoms and the cell, with the stress corrected for the finite cutoff.", "caveats": ["Spin–orbit coupling, which is left out, may narrow or close this gap. In our tests on 186 insulators with lead, pooled over methods from PBE and r²SCAN to hybrids and G₀W₀, it took 0.3 eV off the gap in the median, and up to 1.4."]}, "values": {"volume_Å3_per_atom": 14.89, "density_g_per_cm3": 8.5, "formation_energy_eV_per_atom": -1.418, "band_gap_eV": 1.35, "least_direct_gap_eV": 1.37, "magnetic_order": "antiferromagnetic", "net_spin_moment_μB_per_formula_unit": 0.0, "largest_atomic_spin_moment_μB": 2.29}, "structure": {"cell": {"a": 12.758, "c": 5.122}, "sites": [["Pb", "8e", 0.0062, 0.3306, 0.2055], ["Pb", "8e", 0.0798, 0.1218, 0.7588], ["Mn", "8e", 0.1948, 0.772, 0.7593], ["O", "8e", 0.0599, 0.7726, 0.8974], ["O", "8e", 0.0863, 0.1845, 0.3413], ["O", "8e", 0.143, 0.7224, 0.433], ["O", "8e", 0.175, 0.259, 0.9294]], "relaxed_in": "PBEsol", "starting_structure": "a measured one from the Crystallography Open Database", "before_relaxation": {"space_group": "P-42_1c", "cell": {"a": 12.773, "c": 5.142}, "sites": [["Pb", "8e", 0.007, 0.3308, 0.2039], ["Pb", "8e", 0.0776, 0.1221, 0.7563], ["Mn", "8e", 0.1959, 0.7719, 0.7633], ["O", "8e", 0.055, 0.772, 0.928], ["O", "8e", 0.082, 0.186, 0.38], ["O", "8e", 0.138, 0.713, 0.445], ["O", "8e", 0.165, 0.251, 0.945]]}}, "measured": ["Measured at an unlisted temperature: a = 12.773 Å and c = 5.142 Å (Teichert and Müller-Buschbaum, Zeitschrift für anorganische und allgemeine Chemie, 1991; COD 2002499). The relaxed volume is 0.6% smaller. In the measured cell, the relaxed fractional coordinates put every atom within 0.21 Å of its measured place. One Pb atom's 3 nearest O in the measured crystal lie at a mean of 2.22 Å, and in the relaxed one the same atoms lie at a mean of 2.31 Å. One Mn atom's 6 nearest O in the measured crystal lie at a mean of 1.97 Å, and in the relaxed one the same atoms lie at a mean of 1.90 Å. Either the calculation or the measurement may be at fault, since published coordinates are often much less sure than the cell."], "notes_on_the_results": {"notes": ["Relaxed Pb₂MnO₄: space group P-42_1c, 56 atoms in the primitive cell, 14.89 Å³ per atom, 8.50 g/cm³", "Neighbours: Pb1 has 4 O (3 at 2.22 to 2.33 and 1 at 2.73 Å) [PbO₄, all to one side, with angles of 61 to 144°; 2 more O at 3.21 to 3.25 Å]. Pb2 has 7 O (3 at 2.28 to 2.34 and 4 at 2.70 to 3.09 Å) [1 more O at 3.44 Å]. Mn has 6 O at 1.86 to 1.93 Å [MnO₆ octahedron, angles 80 to 101°]. O1 has 1 Mn at 1.86 Å and 3 Pb (1 at 2.22, 1 at 2.34 and 1 at 2.70 Å). O2 has 1 Mn at 1.88 Å and 4 Pb (2 at 2.24 to 2.28 and 2 at 3.02 to 3.09 Å). O3 and O4 have 2 Mn at 1.90 to 1.93 Å (99 to 100° apart) and 2 Pb (1 at 2.30 to 2.33 and 1 at 2.72 to 2.73 Å). The shortest Mn–Mn distance is 2.91 Å, Pb–Mn 3.25 Å and Pb–Pb 3.60 Å.", "DFT ends in this structure both from the starting structure and from a learned potential's guess.", "Formation energy: −1.418 eV per atom, from fcc Pb (space group Fm-3m), α-Mn (space group I-43m, taken as ferrimagnetic, unlike the real metal) and O₂ molecules.", "Magnetism: antiferromagnetic, with no net moment. Spins are opposed in all of the Mn–Mn pairs at 2.91 Å. The spins form alternating (001) layers, 2.6 Å apart. The moments within atomic spheres, whose radii are about 0.4 of each atom's shortest bond and so grow with it, are Mn ±2.29, O1 ±0.03 μB. A doubled cell would be over our limit of 80 atoms, so spins that are one cell apart were parallel in every start.", "This is the lowest state found from five collinear starts. On the structure relaxed from parallel spins, rougher runs with fewer k-points give the states these energies in meV per Mn, by the share of Mn–Mn pairs that are opposed: this order (all at 2.91 Å and all at 5.95 Å), −15.1; all at 2.91 Å and none at 5.95 Å, −11.1; none at 2.91 Å and all at 5.95 Å, −8.2; parallel, 0. With each relaxed and with the full k-points, this state lies 17.3 meV per Mn below parallel spins. The list leaves out the state without moments, which lies at +1269.", "Band gap (PBEsol): 1.35 eV, indirect, from X to a point near k = (0, 0, 0.37). The least direct gap is 1.37 eV, at a point near k = (0, 0, 0.37). Spin–orbit coupling, which is left out, may narrow or close this gap. In our tests on 186 insulators with lead, pooled over methods from PBE and r²SCAN to hybrids and G₀W₀, it took 0.3 eV off the gap in the median, and up to 1.4. Here k is in the reciprocal axes of the conventional cell."]}, "run_times": {"this_calculation": ["The learned potential PET-OMat, first guess at the structure, which DFT may not use (56 atoms): 12 s on 4 vCPUs (AMD EPYC).", "VASP, PBEsol single point, 11 runs (56 atoms): from 5.6 min (12 k-points, light settings) to 36 min (32 k-points, spin-polarised) on 32 vCPUs, summing to 3.1 h.", "The learned potential PET-OMat, finite-difference Hessian to precondition DFT's relaxation, 3 runs (56 atoms): 22 to 28 s each on 4 vCPUs (AMD EPYC), summing to 77 s.", "VASP, PBEsol relaxation, 3 runs (56 atoms, spin-polarised): from 36 min (6 k-points, 4 steps) to 76 min (6 k-points, 8 steps) on 32 vCPUs (Intel Xeon), summing to 2.9 h.", "VASP, PBEsol single point with band energies (56 atoms, 24 k-points, bands at 115 k-points, spin-polarised): 6.0 h on 32 vCPUs (AMD EPYC).", "Together these used 384 vCPU-hours."]}}